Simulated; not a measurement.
{"formula": "Ti6NbIn5", "space_group": "Cmmm", "property": "plasma frequency and Fermi velocity", "method": {"name": "r²SCAN", "program": "The DFT code and BoltzTraP2 26.3.1", "known_error": "In our tests on 28 metals, its plasma frequencies missed the measured ones by 13% in the median and were mostly too high, most of all in the magnets Fe and FeSn, at 1.7 and 2.6 times the measured."}, "notes": ["BoltzTraP2 interpolated the bands from 392 irreducible k-points. The sums over the Fermi surface are at 300 K, without spin–orbit coupling. The plasma frequency is Drude's, unscreened. All electrons are taken to have one mean free path λ, which isn't calculated. Correlations that make electrons heavier are left out.", "These are the figures of the magnetic order that is given, and can change much with that order.", "The remaining notes are on the crystal's structure and ground state.", "r²SCAN can give a metal moments that are too large, or that the real one lacks, and can choose the wrong order."], "structure": {"cell": {"a": 4.212, "b": 12.954, "c": 8.316}, "sites": [["Ti", "4k", 0, 0, 0.2325], ["Ti", "8n", 0, 0.3347, 0.2448], ["Nb", "2b", 0.5, 0, 0], ["In", "2c", 0.5, 0, 0.5], ["In", "4i", 0, 0.165, 0], ["In", "4j", 0, 0.1656, 0.5]], "relaxed_in": "r²SCAN", "starting_structure": "a calculated one from the Alexandria database"}, "values": {"plasma_frequency_eV": 1.91, "rms_fermi_velocity_1e5_m_per_s": 1.83, "resistivity_times_mean_free_path_1e-16_ohm_m2": 27.0, "lowest_plasma_frequency_eV": 1.76, "highest_plasma_frequency_eV": 2.14, "resistivity_times_mean_free_path_along_best_axis_1e-16_ohm_m2": 24.1, "resistivity_times_mean_free_path_along_worst_axis_1e-16_ohm_m2": 30.2}, "ground_state": {"method": "r²SCAN", "program": "dft", "energy_above_hull_meV_per_atom": 40, "magnetic_order": "antiferromagnetic"}, "notes_on_the_results": {"notes": ["The plasma frequency is 2.14 eV along a, 1.82 along b and 1.76 along c, with a root mean square of 1.91. On their own k-mesh, these sums have 0.79 states per eV and atom at the Fermi level.", "The resistivity times λ is 24.1 × 10⁻¹⁶ Ω m² along a, 27.4 along b and 30.2 along c, with a harmonic mean of 27.0."]}, "run_times": {"this_property": ["r²SCAN single point with band energies, 5 runs (12 atoms, 400 k-points, spin-polarised): from 25 s (bands at 68 k-points) to 71 s (bands at 320 k-points) on 16 vCPUs (AMD EPYC), summing to 4.5 min.", "BoltzTraP2, band interpolation and Boltzmann transport, 3 runs (12 atoms, 16 bands): from 5 s (68 irreducible k-points) to 6 s (171 irreducible k-points) on 4 vCPUs (Intel Xeon), summing to 16 s.", "Together these used 73 vCPU-minutes."]}}